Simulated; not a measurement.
{"formula": "Ce2NCl3", "space_group": "Ibam", "property": "surface energy and band edges", "of": {"face": "(1 1 0)", "termination": "half a plane of Cl, with Cl at 0.72 Å beneath it as cut"}, "method": {"name": "r²SCAN+U (U = 1 eV on Ce) on a slab, with HSE06 for the band edges that are marked so", "program": "dft", "known_error": "Magnets with a gap are untested, and on ten faces of other crystals ionisation energies were on average 0.8 eV too low in r²SCAN and 0.4 eV off in HSE06, and up to 1.7 and 1.1 too low. No slab in those tests had a U."}, "notes": ["The slab was started in the crystal's magnetic order, and no other was tried at the face.", "The moments are sizes, for each element's outermost atoms, however deep those lie. Each is within a sphere whose radius is about 0.4 of its atom's shortest bond, so a change in that bond at the face changes the value by that alone.", "The cut leaves half of one plane on each side, and a face that ends in a whole plane can have very different values.", "The cut breaks 12.8 Ce–Cl (3.00 to 3.02 Å) bonds per nm², for the two new faces together.", "The slab is bare and stoichiometric. A learned potential (PET-OMat) chose its cut and starting positions, from which r²SCAN+U relaxed it, with its middle held. A reconstruction may have been missed.", "The remaining notes are on the crystal's structure and ground state.", "In our tests on UO₂, CeO₂ and CeF₃, the gap in r²SCAN+U was about 1 to 3 eV too narrow (against the measured gaps in Chen and Kaltsoyannis, J. Phys. Chem. C 126, 11426, 2022; Lukens et al., Chemical Science, 2023; and Itoh et al., Journal of Luminescence, 2009).", "r²SCAN+U can choose the wrong magnetic order, or give one to a crystal that really has none."], "caution": "Some of these results are doubtful; see the notes after them.", "structure": {"cell": {"a": 6.892, "b": 13.721, "c": 6.112}, "sites": [["Ce", "8j", 0.1756, 0.0935, 0], ["N", "4a", 0, 0, 0.25], ["Cl", "4b", 0.5, 0, 0.25], ["Cl", "8j", 0.1851, 0.8021, 0]], "relaxed_in": "r²SCAN+U (U = 1 eV on Ce)", "starting_structure": "a measured one from the Crystallography Open Database", "slab": {"atoms": 36, "thickness_A": 18.5, "surface_cell": {"a": 6.11, "b": 8.26, "gamma": 68.3}}}, "values": {"surface_energy_J_per_m2": 0.36, "ionisation_energy_eV": 4.78, "electron_affinity_eV": 2.82, "ionisation_energy_hse06_eV": 6.03, "electron_affinity_hse06_eV": 2.18, "gap_at_face_eV": 1.96, "tensile_surface_stress_averaged_over_directions_N_per_m": 0.3, "outer_atoms_move_out_from_slab_middle_A": {"Cl": -0.19}, "moment_within_spheres_of_topmost_atoms_μB": {"Ce": 0.93}, "their_moment_within_spheres_in_the_crystal_μB": {"Ce": 0.94}}, "ground_state": {"method": "r²SCAN+U", "program": "dft", "energy_above_hull_meV_per_atom": 0, "magnetic_order": "antiferromagnetic", "kind_of_order_is_decided_in_this_method": false}, "notes_on_the_results": {"notes": ["In HSE06 the crystal and the slab may have their open shells in different states, so its band edges are less sure.", "In the slab's middle, the orbitals that have a U started from the crystal's own filling. Near its faces they went on from a thinner slab's, which had started from that too. The free atoms were slightly shaken. Some or all of the outer Ce ions ended in another filling than the crystal's. The outer ions' other fillings weren't searched, and one may lie lower.", "The remaining notes are on the crystal's structure and ground state.", "The magnetic order is undecided, since the lowest states are too close to rank with confidence.", "The gap depends on the order: in r²SCAN+U and on the same k-points, another state, with a net moment of 1.0 μB per formula unit, has a gap that is 0.13 eV narrower."]}, "run_times": {"this_property": ["The learned potential PET-OMat, first guess at the structure, which DFT may not use (12 atoms): 11 s on 4 vCPUs (AMD EPYC).", "The learned potential PET-OMat, screening and relaxations of candidate slabs, 3 runs (at most 96 atoms): from 46 s (1 face) to 6.5 min (12 faces) on 16 vCPUs (AMD EPYC), summing to 9.4 min.", "r²SCAN+U relaxation in a fixed cell, 9 runs (spin-polarised): from 1.7 min (12 atoms, 45 k-points, 5 steps) to 26 min (24 atoms, 9 k-points, cell with vacuum, 12 steps) on 16 vCPUs, summing to 1.8 h.", "r²SCAN+U single point, 6 runs (spin-polarised): from 2.2 min (12 atoms, 48 k-points) to 4.9 min (24 atoms, 4 k-points, cell with vacuum) on 4 vCPUs (Intel Xeon), summing to 21 min.", "r²SCAN+U single point, 6 runs (spin-polarised, cell with vacuum): from 2.5 min (24 atoms, 12 k-points) to 7.2 min (36 atoms, 12 k-points) on 16 vCPUs (Intel Xeon), summing to 27 min.", "r²SCAN+U single point with band energies, 3 runs (36 atoms, bands at 20 k-points, spin-polarised, cell with vacuum): from 6.7 min to 13 min (both of those: 12 k-points) on 16 vCPUs (Intel Xeon), summing to 29 min.", "r²SCAN+U single point with band energies (12 atoms, 32 k-points, bands at 1 k-point, spin-polarised): 94 s on 4 vCPUs (Intel Xeon).", "HSE06 single point with band energies (12 atoms, 32 k-points, bands at 1 k-point, spin-polarised): 6.5 min on 16 vCPUs (Intel Xeon).", "HSE06 single point, with its SCF unconverged, 3 runs (24 atoms, 4 k-points, spin-polarised, cell with vacuum): 3.3 to 6.1 min each on 16 vCPUs, summing to 15 min.", "HSE06 single point, 3 runs (24 atoms, 4 k-points, spin-polarised, cell with vacuum): 30 to 69 min each on 16 vCPUs, summing to 2.4 h.", "Together these used 93 vCPU-hours.", "These runs were for 3 cuts of its faces together."]}}